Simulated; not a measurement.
{"formula": "Sc2MgSn2", "space_group": "Cmc2_1", "property": "relaxed structure and formation energy", "method": {"name": "r²SCAN", "program": "dft", "known_error": "On alloys and other crystals with few anions or none in our tests, it missed measured formation enthalpies by 0.05 eV per atom and volumes by 1.5% on average. Its competing phases and elements may have used any of our builds. Put on one zero, their energies agreed within 0.13 meV per atom in nine of ten, but about one magnetic run in fifty ended in another state."}, "notes": ["A learned potential took the relaxation's first steps, and DFT finished it. No distortion of lower symmetry was looked for, except any that an order of spins or orbitals brings, so the crystal may be unstable against one.", "The values with spin–orbit coupling rest on a further run, with no atom moved. All the others leave it out.", "The hull is built from a list of measured and predicted phases of these elements, in the same method. Most of those were relaxed by a learned potential and then loosely by DFT, which in a few left the potential's cell as it was.", "In our tests the cohesive energies of 22 transition metals missed by 0.4 eV per atom on average, and a compound carries its elements' errors in proportion.", "The states at the Fermi level are averaged over about 0.1 eV.", "A label such as Sc1 counts that element's sites, in the structure's order.", "The formation energy is relative to hcp Sc (ferromagnetic in r²SCAN, unlike the real metal; the moments lower that metal by about 40 meV per Sc atom), hcp Mg and grey Sn.", "Our list of phases has no other structure of this formula, so none was compared.", "r²SCAN puts grey tin, the reference for Sn, about 0.1 eV per atom too far below white tin, the metal (against the real difference in Mehl et al., arXiv:2010.07168). So a metal's formation energy can be about 0.1 eV too high for each Sn atom, as our fit to measured intermetallics also finds, with a wide scatter. That changes its energy above the hull only where elemental Sn is a competing phase."], "structure": {"cell": {"a": 4.603, "b": 16.148, "c": 6.421}, "sites": [["Sc", "4a", 0, 0.0104, 0], ["Sc", "4a", 0, 0.191, 0.2965], ["Mg", "4a", 0, 0.3931, 0.2007], ["Sn", "4a", 0, 0.189, 0.8002], ["Sn", "4a", 0, 0.4298, 0.7543]], "relaxed_in": "r²SCAN", "before_relaxation": {"source": "a calculated one from the Alexandria database", "space_group": "Cmc2_1", "cell": {"a": 4.633, "b": 16.122, "c": 6.398}, "sites": [["Sc", "4a", 0, 0.0114, 0], ["Sc", "4a", 0, 0.1895, 0.31], ["Mg", "4a", 0, 0.3911, 0.2006], ["Sn", "4a", 0, 0.1916, 0.8138], ["Sn", "4a", 0, 0.4296, 0.7521]]}}, "values": {"formation_energy_eV_per_atom": -0.531, "energy_above_hull_meV_per_atom": 69, "cohesive_energy_eV_per_atom": 3.79, "band_gap_eV": 0.0, "states_at_fermi_level_per_eV_per_atom": 0.22, "unenhanced_sommerfeld_coefficient_mJ_per_K2_per_mol_of_atoms": 0.51, "density_g_per_cm3": 4.89, "volume_Å3_per_atom": 23.86, "magnetic_order": "none", "formation_energy_with_spin_orbit_eV_per_atom": -0.532, "band_gap_with_spin_orbit_eV": 0.0, "states_at_fermi_level_with_spin_orbit_per_eV_per_atom": 0.22, "dimensions_of_bonding": 3, "is_polar": true, "nearest_neighbours_Å": {"Mg–Sn": 2.73, "Sc–Sn": 2.98}, "neighbours": {"Sc1": "5 Sn (2 at 2.98, 2 at 3.08 and 1 at 3.16 Å), 4 Sc (2 at 3.23, 1 at 3.48 and 1 at 3.50 Å) and 4 Mg (2 at 3.25 and 2 at 3.38 Å)", "Sc2": "6 Sn at 3.01 to 3.23 Å, 1 Mg at 3.32 Å and 2 Sc at 3.48 and 3.50 Å", "Mg": "5 Sn (4 at 2.73 to 2.93 and 1 at 3.60 Å) and 5 Sc (2 at 3.25, 1 at 3.32 and 2 at 3.38 Å) [1 more Sn at 4.18 Å]", "Sn1": "2 Mg at 2.73 Å (115° apart) and 5 Sc at 3.01 to 3.23 Å", "Sn2": "3 Mg (1 at 2.88, 1 at 2.93 and 1 at 3.60 Å) and 6 Sc (2 at 2.98, 2 at 3.03 and 2 at 3.08 Å)"}, "shortest_distances_of_other_pairs_Å": {"Sn–Sn": 3.9}, "lowest_mixture_of_other_formulas": [{"formula": "Sc6Sn5", "space_group": "Ibam", "share_of_atoms": 0.55, "formation_energy_eV_per_atom": -0.729, "structure_is_from": "the Materials Project"}, {"formula": "ScMgSn", "space_group": "I4/mmm", "share_of_atoms": 0.3, "formation_energy_eV_per_atom": -0.531, "structure_is_from": "our own calculations"}, {"formula": "Mg2Sn", "space_group": "Fm-3m", "share_of_atoms": 0.15, "formation_energy_eV_per_atom": -0.26, "structure_is_from": "the Materials Project"}], "energy_above_that_mixture_meV_per_atom": 69}, "notes_on_the_results": {"notes": ["No lower state came from starting with parallel or opposed spins.", "It has no gap, as the valence and conduction bands overlap, by at least 0.52 eV.", "With spin–orbit coupling it has no gap, as the valence and conduction bands overlap by at least 0.51 eV. Without it there is none, as they overlap by at least 0.52 eV. The two overlaps come from different k-points, so a change in them needn't all be the coupling's."]}, "run_times": {"relaxation_and_ground_state": ["The learned potential PET-MAD, first guess at the structure, which DFT may not use (10 atoms): 14 s on 4 vCPUs (AMD EPYC).", "r²SCAN single point, 7 runs (10 atoms): from 21 s (160 k-points, light settings) to 54 s (360 k-points) on 4 vCPUs (Intel Xeon), summing to 4.2 min.", "r²SCAN single point, 5 runs (spin-polarised, light settings): from 7 s (10 atoms, 160 k-points) to 31 s (20 atoms, 96 k-points) on 16 vCPUs (AMD EPYC), summing to 86 s.", "r²SCAN relaxation (10 atoms, 162 k-points, 6 steps): 8 s on 16 vCPUs (AMD EPYC).", "r²SCAN single point with band energies, 2 runs (10 atoms, 200 k-points): 10 s (bands at 175 k-points) and 17 s (bands at 576 k-points) on 16 vCPUs (AMD EPYC).", "r²SCAN single point with band energies (10 atoms, 200 k-points, bands at 8 k-points): 18 s on 4 vCPUs (Intel Xeon).", "r²SCAN single point with density of states (10 atoms, 100 k-points, 800-point k-mesh for the density of states): 8 s on 16 vCPUs (AMD EPYC).", "r²SCAN+SOC single point with density of states (10 atoms, 100 k-points, 800-point k-mesh for the density of states): 51 s on 16 vCPUs (Intel Xeon).", "r²SCAN+SOC single point with band energies (10 atoms, 100 k-points, bands at 13 k-points): 33 s on 16 vCPUs (Intel Xeon).", "Together these used 76 vCPU-minutes."]}}